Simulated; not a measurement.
{"formula": "MnGe2", "space_group": "I4/mcm", "property": "phonon-limited electrical resistivity", "method": {"name": "An attempt at harmonic phonons and their coupling to each spin's electrons by linear response in PBEsol, without spin–orbit coupling, and then at the Boltzmann equation with the spins held as they came out, whose result our own script scales to the converged plasma energies", "program": "dft"}, "notes": ["Magnons and disorder of the spins are left out. They add to the resistivity and mix the two spins' currents, the more so the nearer the ordering temperature is, which isn't calculated here.", "These numbers are for spins that are held in order, which can itself make directions differ. If the real crystal orders only below 300 K, or not at all, then at 300 K its current isn't polarised, and any disordered moments may scatter more than the phonons do.", "It's in PBEsol since we don't run r²SCAN's linear response on magnets.", "The remaining notes are on the crystal's structure and ground state.", "r²SCAN can give a metal moments that are too large, or that the real one lacks, and can choose the wrong order."], "caution": "Some of these results are doubtful; see the notes after them.", "values": {"resistivity_300K_microohm_cm": null}, "structure": {"cell": {"a": 6.015, "c": 5.041}, "sites": [["Mn", "4a", 0, 0, 0.25], ["Ge", "8h", 0.1551, 0.6551, 0]], "relaxed_in": "r²SCAN", "starting_structure": "a calculated one from the Materials Project"}, "ground_state": {"method": "r²SCAN", "program": "dft", "energy_above_hull_meV_per_atom": 172, "magnetic_order": "antiferromagnetic"}, "notes_on_the_results": {"notes": ["No value is given. PBEsol loses or turns 47% of its moments, so the response would be of another state than the ground state's. Either state may be the real one.", "The run's numbers follow all the same. They may be far off.", "The DFT code relaxed the crystal again in PBEsol, starting from the ground state's magnetic order, where its volume is 7.3% smaller. The moments within its atoms' spheres are 47% below the ground state's. Linear response gave its harmonic phonons and their coupling to each spin's electrons, on a mesh that stands for a supercell 12 Å wide.", "With the spins held as they came out, the Boltzmann equation gives a perfect crystal 58.2 μΩ cm from phonons at 300 K, as the inverse of its mean conductivity. Its principal values are 42.0, 58.3 and 94.4. The mean free path, weighted by the current, is 3.00 nm. That is so short that a real crystal's resistivity would begin to saturate.", "Carriers, in PBEsol: those of each spin have a plasma energy of 2.50 eV and 0.38 states per eV per atom, with λ = 0.65 and λ_tr = 0.66. λ_tr counts each collision by how much it turns the current.", "The two spins conduct alike along every direction, so the current isn't polarised.", "By Drude's formula, the resistivity is scaled from the plasma energies on the Fermi surface's mesh to the converged ones. On half as many points along each axis of that mesh, it differs by up to 2%. For any spin that carries much of the current, the full mesh's density of states is within 3% of the converged one. The phonons' own mesh wasn't refined. At q = (0.25, 0.25, 0.5), q = (0.25, −0.25, 0) and q = (0.75, 0.25, 0) in the reciprocal axes of the cell that is given, where a distortion would double the magnetic cell, the phonons are merely interpolated, so an instability there could be missed.", "The remaining notes are on the crystal's structure and ground state.", "In its magnetic order, a distortion shifts atoms by up to 0.02 Å, which is averaged out in the structure that is given."], "on_the_method": {"known_error": "It leaves out magnons and disorder of the spins, and in our tests it gave 0.24 to 0.79 times the measured resistivities of seven magnets that are ordered at 300 K, and Fe's current a polarisation of 21%, against 77% measured in a film (arXiv:2412.20531). Those runs had passed the checks that this one failed."}}, "run_times": {"this_property": ["PBEsol single point (12 atoms, 48 k-points, spin-polarised): 7 s on 4 vCPUs (AMD EPYC).", "PBEsol single point (12 atoms, 500 k-points, spin-polarised): 10 s on 16 vCPUs (AMD EPYC).", "PBEsol relaxation (12 atoms, 216 k-points, spin-polarised, 6 steps): 9 s on 16 vCPUs (AMD EPYC).", "PBEsol DFPT electron–phonon coupling with its ground state and Boltzmann resistivity (12 atoms, 324 k-points, 12-point q-mesh, 6,144-point fine k- and q-mesh, spin-polarised): 2.2 h on 60 vCPUs (Intel Xeon).", "Together these used 130 vCPU-hours."]}}